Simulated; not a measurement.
{"property": "capture of carriers at a defect's level", "host": "α-quartz SiO₂", "formula": "SiO2", "space_group": "P3_221", "defect": "Hf on a site of Si next to an interstitial Cu", "symbol": "Hf_Si–Cu_i", "level": "(+2/+1)", "series": ["Capture at the levels of Hf_Si–Cu_i in α-quartz SiO₂", "Capture at the (+2/+1) level of Hf_Si in α-quartz SiO₂, alone and with a neighbouring defect", "Capture at the (+2/+1) level of Cu_i in α-quartz SiO₂, alone and with a neighbouring defect"], "method": "Every value is calculated by DFT, and not measured, in our plane-wave PAW DFT code. Each is under its method's name: the screened hybrid HSE06; DD-r²SCAN, which is r²SCAN with a share of 1/ε∞ = 0.417 of unscreened exact exchange; the middle-range hybrid HISS; or plain r²SCAN, whose gap is too narrow. The cell has 144 sites, on r²SCAN's lattice, with one mean-value k-point and smooth cutoffs centred on 510 eV (HSE06 and HISS) and 540 eV (DD-r²SCAN and r²SCAN). Each charge's start came from a search of many sites, shapes and spins in r²SCAN and HSE06, on an earlier build. HSE06 relaxed those starts. To find two states that a downhill path joins, one charge's structure is then given the other charge and relaxed. Each method relaxed both states at those spins, and followed each along the line through the minima, with closed shells kept unpolarised. Lower electronic states were searched for at both minima's structures, and not at the other points. The points take a looser SCF tolerance than the default, which moved a test's energy by under 0.2 meV. Where the carrier leaves its orbital on the defect, the difference of the two curves is extended as a straight line. Levels have Kumagai and Oba's correction (Phys. Rev. B 89, 195205), and count from that method's own band edges. The ions beyond the cell are added, as a second vibration that a point charge displaces, to the relaxation energies, Huang–Rhys factors, light, barriers and cross-sections. Cross-sections follow Alkauskas, Yan and Van de Walle (Phys. Rev. B 90, 075202), on each method's anharmonic curves. All take HSE06's electron–phonon coupling with the bands within 26 meV of the edge, uncorrected for the cell's charge, and a point charge's Sommerfeld factor at HSE06's harmonic mean mass. That analysis is by our own code. There is no spin–orbit coupling, dispersion term, vibrational entropy or narrowing of the gap by vibrations.", "lab_check": {"result": "This kind missed most of the marks that were set before it was compared with measurements. Only its levels passed. The figures are HSE06's, mostly for Si, Ge and GaN, and no gate oxide or silicon nitride was checked.", "levels": "Passed in HSE06 and DD-r²SCAN, and missed in the other two. 55 of 57 were found, and missed by 0.13 eV on average (10% of the gap), and by up to 0.67. DD-r²SCAN's missed by 0.13, HISS's by 0.18 and r²SCAN's by 0.28. Differences within a host missed by 0.14 eV, which is 90% of their mean size, though those over 0.2 eV had the right sign in 93% of pairs. The only three in oxides (Ga₂O₃ and ZnO) were all about 0.4 eV too shallow (34 to 71% of their depth). HSE06's gaps of GaN and AlN are 8% too narrow, and the other hybrids' 5 to 16% too wide. Oxides' gaps may be further off.", "relaxation_energies": "Missed. 20 were too large by 0.17 eV on average (53% of the measured mean), as an offset and not a factor, and the other hybrids' were larger still. In GaN about 0.07 eV of that comes from how the measured ones are defined. Changes within a host were good to 28%, and those over 0.1 eV had the right sign in 96% of pairs. Ten phonon energies were 37% too low, largely as they leave out the ions beyond the cell.", "light": "Missed. All 16 energies were too low, by 0.45 eV on average (17%; DD-r²SCAN's missed by 12% and HISS's by 11%) and by up to 1.3 in ZnO, though changes over 0.2 eV within a host all had the right sign. Ten widths in GaN were within 11% on average, but their order was unreliable.", "cross_sections": "Missed badly. 30 of 44 got a value. The 16 that release under three times their relaxation energy were off by a median factor of 10, and by up to 10⁵. The other 14 were off by a median factor of about 6,000, and by up to 10¹⁰ or more, nearly all too low, as were all 7 at attractive centres.", "barriers": "Missed. The cross-sections' own had a value for only 11, which missed by 0.02 eV on average, or as much as their size. Of the 16 classical barriers on the curves, 8 were under 0.1 eV, and the rest were 0.12 to 2.3 eV. So a high barrier or a small cross-section here doesn't show that the real capture is slow."}, "known_error": "A random sample, of 69 levels of 25 defects, was repeated in HSE06 in a cell about twice as large, at one k-point. In gaps over 2 eV the levels moved by 0.3% of the gap on average, the relaxation energies by 1.5% of their mean and the barriers by 5% of theirs. In narrower gaps those were 1.3%, 7% and 27%, the last mostly in a few cases. Cross-sections typically moved under twofold, but at worst by over 10⁵ (in Ge). By the later, fuller set of those repeats, about one in nine distances between the minima, and one in seven Huang–Rhys factors, moved by 10% or more. Searching 26 crossings in all coordinates changed their barriers by about 20% of their mean, and lowered 5 by over 0.1 eV. In a small cell, VASP's HSE06 repeated 172 sums of the two relaxation energies to 0.3% of their mean in the wider gaps, and to 0.5% in the narrower. In one more it ended in another electronic state, and was 55% higher. A barrier that rests on an extended curve is rough. Searching 61 defects again, with three times the random moves, found a lower state at 7 of their 183 stable charges (4%).", "definitions": "Q is the mass-weighted distance along the straight line from the higher charge's minimum (x = 0) to the lower's (x = 1). A charge's relaxation energy is its energy at the other's structure above its own minimum. Its phonon energy is from the cell's curvature along Q about that minimum, and its Huang–Rhys factor counts the phonons in its relaxation. A barrier on the curves is the least classical energy at which the two states meet, with the carrier at its band's edge. Tunnelling or a crossing off the line can make a real activation energy far lower, and a repulsive centre's field adds to it. Marcus's is (released − λ)²/4λ, for the mean relaxation energy λ, where the two are within twofold. A capture is inverted if it releases more than the final charge's relaxation energy. Light's energies are vertical ones, between the level and that band's edge. They're given where they lie in the gap and both charges keep the carrier on the defect, and don't show that it glows. A width is at half height, for a Gaussian. It takes one vibration along the line for all those in the cell, and so is narrower than they would give wherever soft and stiff ones both take part. A cross-section is for direct capture by many phonons alone, into one final structure, and is the coefficient over √(3kT/m), with the density-of-states mass. It leaves out capture through excited or hydrogen-like states, other vibrations, Auger capture and light, so a real one can be far larger. The carrier is taken to be in its band, though many oxides trap holes by themselves. A host's atom between the sites, with an empty site beside it, has sometimes just swung aside by about 1 Å, with its bonds whole. A small v is a vacancy.", "notes_with_values_in_HSE06_unless_they_name_another_method": ["Some of these results are doubtful; see the notes after them."], "band_gap_eV": {"HSE06": 7.82, "DD-r²SCAN": 10.58, "HISS": 8.97, "r²SCAN": 6.61}, "level_above_valence_band_eV": {"HSE06": 1.48, "DD-r²SCAN": 3.56, "HISS": 2.08, "r²SCAN": 0.64}, "distance_between_the_minima_u½Å": {"HSE06": 7.99, "DD-r²SCAN": 7.86, "HISS": 8.1, "r²SCAN": 8.04}, "longest_move_of_an_atom_Å": {"HSE06": 0.78, "DD-r²SCAN": 0.77, "HISS": 0.77, "r²SCAN": 0.78}, "part_of_each_relaxation_energy_from_ions_beyond_the_cell_eV": 0.33, "states": [{"charge": 2, "net_spin_μB": 1, "structure_in_HSE06": "One Hf lies 0.48 Å from a 4-fold site of Si, with 4 O at 1.88 to 2.02 Å. One Cu lies between the sites, with 4 O at 1.89 to 2.25 Å. Those two atoms are 2.98 Å apart.", "relaxation_is_a_rough_one_from_an_extended_curve_in": "r²SCAN", "relaxation_energy_eV": {"HSE06": 1.35, "DD-r²SCAN": 1.45, "HISS": 1.43, "r²SCAN": 1.11}, "phonon_energy_meV": {"HSE06": 18, "DD-r²SCAN": 19, "HISS": 18, "r²SCAN": 18}, "Huang_Rhys_factor": {"HSE06": 59.0, "DD-r²SCAN": 63.0, "HISS": 63.0, "r²SCAN": 47.0}}, {"charge": 1, "net_spin_μB": 0, "structure_in_HSE06": "One Hf lies 0.39 Å from a 4-fold site of Si, with 4 O at 1.90 to 1.97 Å. One Cu lies between the sites, with 4 O at 2.06 to 2.13 Å. Those two atoms are 2.76 Å apart.", "relaxation_energy_eV": {"HSE06": 1.48, "DD-r²SCAN": 1.54, "HISS": 1.57, "r²SCAN": 1.38}, "phonon_energy_meV": {"HSE06": 12, "DD-r²SCAN": 13, "HISS": 13, "r²SCAN": 12}, "Huang_Rhys_factor": {"HSE06": 96.0, "DD-r²SCAN": 98.0, "HISS": 100.0, "r²SCAN": 92.0}}], "electron_capture": {"reaction": "Hf_Si–Cu_i(+2) + e⁻ → Hf_Si–Cu_i(+1)", "centre": "attractive", "energy_released_eV": {"HSE06": 6.34, "DD-r²SCAN": 7.02, "HISS": 6.9, "r²SCAN": 5.97}, "barrier_rests_on_an_extended_curve_in": "HSE06, DD-r²SCAN, HISS and r²SCAN", "barrier_on_the_curves_eV": {"HSE06": "over 2.5", "DD-r²SCAN": "over 2.5", "HISS": "over 2.5", "r²SCAN": "over 2.5"}, "Marcus's_barrier_eV": {"HSE06": "over 2.5", "DD-r²SCAN": "over 2.5", "HISS": "over 2.5", "r²SCAN": "over 2.5"}, "emitted_light_eV": {"HSE06": 4.87, "DD-r²SCAN": 5.48, "HISS": 5.33, "r²SCAN": 4.59}, "its_width_at_0_K_eV": {"HSE06": 0.54, "DD-r²SCAN": 0.54, "HISS": 0.54, "r²SCAN": 0.53}, "absorbed_light_that_frees_the_carrier_eV": {"HSE06": 7.69, "DD-r²SCAN": 8.48, "HISS": 8.32}, "doubts_on_the_cross_section": "In HSE06 the capture releases over three times its relaxation energy, where one vibration gives far too little, and other routes usually take over. An attractive centre often captures much faster through its hydrogen-like states.", "direct_multiphonon_cross_section_at_300_K_cm²": {"HSE06": "under 1e-24", "DD-r²SCAN": "under 1e-24", "HISS": "under 1e-24", "r²SCAN": "under 1e-24"}, "in_HSE06": {"coupling_eV_per_u½Å": 0.039, "coupling_taken_at": "Hf_Si–Cu_i(+1)", "Sommerfeld_factor_at_300_K": 51.0}}, "hole_capture": {"reaction": "Hf_Si–Cu_i(+1) + h⁺ → Hf_Si–Cu_i(+2)", "centre": "repulsive", "energy_released_eV": {"HSE06": 1.48, "DD-r²SCAN": 3.56, "HISS": 2.08, "r²SCAN": 0.64}, "barrier_rests_on_an_extended_curve_in": "DD-r²SCAN", "barrier_on_the_curves_eV": {"HSE06": 0.01, "r²SCAN": 0.09}, "Marcus's_barrier_eV": {"HSE06": 0.0, "DD-r²SCAN": 0.71, "HISS": 0.06, "r²SCAN": 0.07}, "emitted_light_eV": {"HSE06": 0.13, "DD-r²SCAN": 2.1, "HISS": 0.65}, "its_width_at_0_K_eV": {"DD-r²SCAN": 0.52, "HISS": 0.52}, "absorbed_light_that_frees_the_carrier_eV": {"HSE06": 2.96, "DD-r²SCAN": 5.1, "HISS": 3.64, "r²SCAN": 2.02}, "no_cross_section": "No usable electron–phonon coupling was obtained."}, "agreement_between_methods": {"the_level_lies": {"in the gap's lower half": "HSE06, DD-r²SCAN, HISS and r²SCAN"}, "the_lower_barrier_on_the_curves_is": {"the hole's": "HSE06, DD-r²SCAN, HISS and r²SCAN"}, "the_electron's_capture_is": {"inverted": "HSE06, DD-r²SCAN, HISS and r²SCAN"}, "the_hole's_capture_is": {"inverted": "HSE06, DD-r²SCAN and HISS", "not inverted": "r²SCAN"}, "range_of_λ_among_the_hybrids_as_percent_of_its_mean": 6}, "atoms_in_HSE06": {"orbital_that_takes_the_carrier": "By Löwdin's projections at x = 0.43 and one k-point, which can make like atoms differ, it has 76% on Cu1 (mostly d), 7% on O3 (mostly p) and 6% on O5 (mostly p), and 0% on the half of the atoms that is furthest from the defect.", "bonds_and_near_distances_that_change_most_Å_from_+2_to_+1": ["O6–Cu1 2.252 → 3.355", "O7–Cu1 2.504 → 2.123", "O4–Cu1 1.915 → 2.128", "O3–Cu1 1.885 → 2.069", "O3–Hf1 2.023 → 1.966", "Si1–O6 1.664 → 1.616"], "columns": "atom | place at x = 0, in Å from the defect's middle | move to x = 1, in Å | moments at x = 0 and 1, in μB | Bader charges likewise", "nearest_atoms": ["Hf1 | -1.42 0.10 0.43 | 0.07 0.04 -0.12 | 0.00 0.00 | 2.75 2.71", "Cu1 | 1.42 -0.10 -0.43 | -0.01 0.26 0.73 | 0.77 0.00 | 1.33 0.74", "O1 | -2.41 1.50 1.22 | 0.04 0.03 -0.10 | 0.00 0.00 | -1.47 -1.49", "O2 | -2.43 -1.18 -0.51 | 0.03 -0.04 0.00 | 0.00 0.00 | -1.47 -1.49", "O3 | -0.12 0.87 -0.91 | 0.06 -0.01 -0.07 | 0.06 0.00 | -1.45 -1.49", "O4 | 3.11 -0.99 -0.25 | 0.01 0.06 -0.09 | 0.04 0.00 | -1.59 -1.65", "O5 | 0.28 -0.59 1.24 | -0.32 0.01 0.33 | 0.05 0.00 | -1.47 -1.49", "O6 | 1.75 -1.37 -2.26 | 0.15 -0.16 -0.29 | 0.03 0.00 | -1.64 -1.68", "O7 | 3.05 1.22 0.94 | 0.06 0.03 0.02 | 0.01 0.00 | -1.66 -1.65", "Si1 | 0.40 -1.75 -3.16 | 0.05 -0.05 -0.07 | 0.00 0.00 | 3.35 3.35"]}, "curves_in_HSE06": {"columns": "x | Q in u½Å | the cell's energy in eV above its own minimum, of Hf_Si–Cu_i(+2) | of Hf_Si–Cu_i(+1). Brackets mark a point that the curve leaves out, as one charge's electrons are changing their state there or before it, and a dash one that wasn't obtained.", "points": ["-0.63 | -5.05 | 2.705 | (4.869)", "-0.53 | -4.21 | 1.490 | (3.595)", "-0.40 | -3.19 | 0.663 | 2.625", "-0.28 | -2.23 | 0.262 | 2.027", "0.00 | 0.00 | 0.000 | 1.146", "0.14 | 1.14 | 0.039 | 0.831", "0.29 | 2.28 | 0.138 | 0.575", "0.43 | 3.43 | 0.277 | 0.369", "0.57 | 4.57 | 0.443 | 0.209", "0.71 | 5.71 | 0.624 | 0.094", "0.86 | 6.85 | 0.812 | 0.024", "1.00 | 7.99 | 1.014 | 0.000", "1.35 | 10.78 | 1.611 | 0.144", "1.71 | 13.69 | (2.296) | 0.605", "2.08 | 16.61 | – | 1.419", "2.44 | 19.49 | – | 2.642"]}, "host_crystal": {"primitive_cell_Å": ["4.9192 0.0000 0.0000", "-2.4596 4.2602 0.0000", "0.0000 0.0000 5.4160"], "supercell_matrix": [[-2, 1, 0], [-2, -3, 0], [2, 1, 2]], "nearest_image_Å": 13, "means_over_directions_in_r²SCAN": {"optical_permittivity": 2.4, "static_permittivity": 4.5, "mean_longitudinal_optical_phonon_meV": 124}, "masses_of_one_band_and_valley_in_HSE06": {"electron": {"density_of_states": 0.49, "harmonic_mean": 0.49}, "hole": {"density_of_states": 4.2, "harmonic_mean": 3.0}}}, "notes_on_the_results": {"notes_with_values_in_HSE06_unless_they_name_another_method": ["In HSE06, DD-r²SCAN, HISS and r²SCAN an atom moves by over 0.6 Å, so one straight vibration describes the change only roughly.", "A level that involves a strongly relaxed state can depend on the cell. "]}, "run_times": ["HSE06 relaxation and search for lower electronic states in our DFT code, 3 runs (145 atoms): 18 to 44 s each on one H100.", "HSE06 in our DFT code: both charges' relaxations, the points of both curves, and the searches for lower electronic states (145 atoms): 316 s on one H100.", "HSE06 relaxation of the perfect supercell, and band edges in the primitive cell, in our DFT code (144 atoms): 15 s on one H200.", "HSE06 electron–phonon couplings with the band edges in our DFT code (145 atoms): 115 s on one H100.", "DD-r²SCAN in our DFT code: both charges' relaxations, the points of both curves, and the searches for lower electronic states (145 atoms): 271 s on one H100.", "DD-r²SCAN relaxation of the perfect supercell, and band edges in the primitive cell, in our DFT code (144 atoms): 14 s on one H200.", "HISS in our DFT code: both charges' relaxations, the points of both curves, and the searches for lower electronic states (145 atoms): 240 s on one H100.", "HISS relaxation of the perfect supercell, and band edges in the primitive cell, in our DFT code (144 atoms): 24 s on one H200.", "r²SCAN in our DFT code: both charges' relaxations, the points of both curves, and the searches for lower electronic states (145 atoms): 642 s on 32 vCPUs (AMD EPYC 9755).", "r²SCAN relaxation of the perfect supercell, and band edges in the primitive cell, in our DFT code (144 atoms): 10 s on 32 vCPUs (AMD EPYC)."]}